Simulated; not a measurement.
{"formula": "Sc6SbS5", "space_group": "C2/m", "property": "relaxed structure and formation energy", "method": {"name": "r²SCAN", "program": "dft", "known_error": "On compounds other than oxides and halides in our tests, it missed measured formation enthalpies by 0.06 eV per atom and volumes by 1.6% on average. Its competing phases and elements may have used one too. Put on one zero, their energies agreed within 0.13 meV per atom in nine of ten, but about one magnetic run in fifty ended in another state."}, "notes": ["A learned potential took the relaxation's first steps, and DFT finished it. No distortion of lower symmetry was looked for, except any that an order of spins or orbitals brings, so the crystal may be unstable against one.", "The values with spin–orbit coupling rest on a further run, with no atom moved. All the others leave it out.", "The hull is built from a list of measured and predicted phases of these elements, in the same method. Most of those were relaxed by a learned potential and then loosely by DFT, which in a few left the potential's cell as it was.", "In our tests the cohesive energies of 22 transition metals missed by 0.4 eV per atom on average, and a compound carries its elements' errors in proportion.", "The states at the Fermi level are averaged over about 0.1 eV.", "A label such as Sc1 counts that element's sites, in the structure's order.", "Our list of phases has no other structure of this formula, so none was compared."], "structure": {"cell": {"a": 6.52, "b": 11.3, "c": 6.55, "beta": 109.48}, "sites": [["Sc", "4i", 0.2629, 0, 0.7354], ["Sc", "8j", 0.2339, 0.3257, 0.7329], ["Sb", "2a", 0, 0, 0], ["S", "2d", 0, 0.5, 0.5], ["S", "4g", 0, 0.3323, 0], ["S", "4h", 0, 0.1613, 0.5]], "relaxed_in": "r²SCAN", "before_relaxation": {"source": "a calculated one from the Alexandria database", "space_group": "C2/m", "cell": {"a": 6.538, "b": 11.3, "c": 6.562, "beta": 109.49}, "sites": [["Sc", "4i", 0.2643, 0, 0.7363], ["Sc", "8j", 0.2346, 0.3249, 0.7326], ["Sb", "2a", 0, 0, 0], ["S", "2d", 0, 0.5, 0.5], ["S", "4g", 0, 0.3323, 0], ["S", "4h", 0, 0.1603, 0.5]]}}, "values": {"formation_energy_eV_per_atom": -1.893, "energy_above_hull_meV_per_atom": 63, "cohesive_energy_eV_per_atom": 5.35, "band_gap_eV": 0.0, "states_at_fermi_level_per_eV_per_atom": 0.48, "unenhanced_sommerfeld_coefficient_mJ_per_K2_per_mol_of_atoms": 1.13, "density_g_per_cm3": 4.03, "volume_Å3_per_atom": 18.96, "magnetic_order": "none", "formation_energy_with_spin_orbit_eV_per_atom": -1.893, "band_gap_with_spin_orbit_eV": 0.0, "states_at_fermi_level_with_spin_orbit_per_eV_per_atom": 0.48, "dimensions_of_bonding": 3, "is_polar": false, "nearest_neighbours_Å": {"Sc–S": 2.52, "Sc–Sb": 2.81}, "neighbours": {"Sc1": "5 S (1 at 2.52, 2 at 2.62 and 2 at 2.68 Å), 1 Sb at 2.81 Å and 8 Sc at 3.65 to 3.80 Å", "Sc2": "5 S at 2.56 to 2.69 Å, 1 Sb at 2.82 Å and 7 Sc at 3.52 to 3.68 Å", "Sb": "6 Sc (2 at 2.81 and 4 at 2.82 Å) [octahedron]", "S1": "6 Sc (2 at 2.52 and 4 at 2.64 Å)", "S2": "6 Sc (4 at 2.68 and 2 at 2.69 Å)", "S3": "6 Sc (2 at 2.56, 2 at 2.62 and 2 at 2.67 Å)"}, "lowest_mixture_of_other_formulas": [{"formula": "ScS", "space_group": "P6_3/mmc", "share_of_atoms": 0.833, "formation_energy_eV_per_atom": -2.123, "structure_is_by_analogy": true}, {"formula": "ScSb", "space_group": "Fm-3m", "share_of_atoms": 0.167, "formation_energy_eV_per_atom": -1.121, "structure_is_from": "the Materials Project"}], "energy_above_that_mixture_meV_per_atom": 63}, "notes_on_the_results": {"notes": ["The formation energy is relative to hcp Sc (ferromagnetic in r²SCAN, unlike the real metal; the moments lower it by about 40 meV per atom), rhombohedral Sb and orthorhombic S₈.", "No lower state came from starting with parallel spins."]}, "run_times": {"relaxation_and_ground_state": ["The learned potential PET-MAD, first guess at the structure, which DFT may not use (12 atoms): 13 s on 4 vCPUs (AMD EPYC).", "r²SCAN single point, 2 runs (12 atoms): 12 s (36 k-points, spin-polarised) and 13 s (160 k-points, light settings) on 4 vCPUs (AMD EPYC).", "r²SCAN single point, 3 runs (12 atoms): from 9 s (160 k-points, spin-polarised, light settings) to 12 s (448 k-points) on 16 vCPUs (AMD EPYC), summing to 31 s.", "r²SCAN relaxation (12 atoms, 192 k-points, 5 steps): 12 s on 16 vCPUs (AMD EPYC).", "r²SCAN single point with band energies (12 atoms, 6×6×6 k-mesh, bands at 282 k-points): 17 s on 16 vCPUs (AMD EPYC).", "r²SCAN single point with density of states (12 atoms, 100 k-points, 800-point k-mesh for the density of states): 12 s on 16 vCPUs (AMD EPYC).", "r²SCAN+SOC single point with density of states (12 atoms, 100 k-points, 800-point k-mesh for the density of states): 48 s on 16 vCPUs (AMD EPYC).", "Together these used 35 vCPU-minutes."]}}